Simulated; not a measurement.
{"formula": "BaIrZnGa2", "space_group": "P4/mmm", "property": "relaxed structure and formation energy", "method": {"name": "r²SCAN", "program": "dft", "known_error": "On alloys and other crystals with few anions or none in our tests, it missed measured formation enthalpies by 0.05 eV per atom and volumes by 1.5% on average. Its competing phases and elements may have used one too. Put on one zero, their energies agreed within 0.13 meV per atom in nine of ten, but about one magnetic run in fifty ended in another state."}, "notes": ["A learned potential took the relaxation's first steps, and DFT finished it. No distortion of lower symmetry was looked for, except any that an order of spins or orbitals brings, so the crystal may be unstable against one.", "The values with spin–orbit coupling rest on a further run, with no atom moved. All the others leave it out.", "The hull is built from a list of measured and predicted phases of these elements, in the same method. Most of those were relaxed by a learned potential and then loosely by DFT, which in a few left the potential's cell as it was.", "In our tests the cohesive energies of 22 transition metals missed by 0.4 eV per atom on average, and a compound carries its elements' errors in proportion.", "The states at the Fermi level are averaged over about 0.1 eV.", "The formation energy is relative to bcc Ba, fcc Ir, hcp Zn and α-Ga.", "Our list of phases has no other structure of this formula, so none was compared."], "structure": {"cell": {"a": 4.811, "c": 4.924}, "sites": [["Ba", "1a", 0, 0, 0], ["Ir", "1d", 0.5, 0.5, 0.5], ["Zn", "1c", 0.5, 0.5, 0], ["Ga", "2e", 0, 0.5, 0.5]], "relaxed_in": "r²SCAN", "before_relaxation": {"source": "a calculated one from the Open Quantum Materials Database", "space_group": "P4/mmm", "cell": {"a": 4.859, "c": 4.972}, "sites": [["Ba", "1a", 0, 0, 0], ["Ir", "1d", 0.5, 0.5, 0.5], ["Zn", "1c", 0.5, 0.5, 0], ["Ga", "2e", 0, 0.5, 0.5]]}}, "values": {"formation_energy_eV_per_atom": -0.557, "energy_above_hull_meV_per_atom": 0, "cohesive_energy_eV_per_atom": 3.82, "band_gap_eV": 0.0, "states_at_fermi_level_per_eV_per_atom": 0.61, "unenhanced_sommerfeld_coefficient_mJ_per_K2_per_mol_of_atoms": 1.43, "density_g_per_cm3": 7.78, "volume_Å3_per_atom": 22.8, "magnetic_order": "none", "formation_energy_with_spin_orbit_eV_per_atom": -0.553, "band_gap_with_spin_orbit_eV": 0.0, "states_at_fermi_level_with_spin_orbit_per_eV_per_atom": 0.61, "dimensions_of_bonding": 3, "is_polar": false, "nearest_neighbours_Å": {"Ir–Ga": 2.41, "Ir–Zn": 2.46, "Ba–Zn": 3.4}, "neighbours": {"Ba": "4 Zn at 3.40 Å and 8 Ga at 3.44 Å [cuboctahedron]", "Ir": "4 Ga at 2.41 Å and 2 Zn at 2.46 Å", "Zn": "2 Ir at 2.46 Å (180° apart) and 4 Ba at 3.40 Å", "Ga": "2 Ir at 2.41 Å (180° apart), 4 Ga at 3.40 Å, 4 Ba at 3.44 Å and 4 Zn at 3.44 Å"}, "lowest_mixture_of_other_formulas": [{"formula": "BaIrGa3", "space_group": "Imma", "share_of_atoms": 0.5, "formation_energy_eV_per_atom": -0.593, "structure_is_from": "OQMD"}, {"formula": "BaIrZn2Ga", "space_group": "P4/mmm", "share_of_atoms": 0.5, "formation_energy_eV_per_atom": -0.519, "structure_is_from": "Alexandria"}], "energy_above_that_mixture_meV_per_atom": 0}, "notes_on_the_results": {"notes": ["The relaxed crystal is itself among the listed phases, one from OQMD.", "Weak moments appear on a coarse mesh of k-points, but not on the finest."]}, "run_times": {"relaxation_and_ground_state": ["The learned potential PET-MAD, first guess at the structure, which DFT may not use (5 atoms): 12 s on 4 vCPUs (Intel Xeon).", "r²SCAN single point, 13 runs: from 7 s (5 atoms, 250 k-points, light settings) to 41 s (5 atoms, 700 k-points, spin-polarised) on 4 vCPUs (AMD EPYC), summing to 3.4 min.", "r²SCAN relaxation, 2 runs (5 atoms, 4 steps): 20 s (320 k-points, spin-polarised) and 22 s (700 k-points) on 4 vCPUs (AMD EPYC).", "r²SCAN relaxation (5 atoms, 700 k-points, spin-polarised, 4 steps): 19 s on 16 vCPUs (AMD EPYC).", "r²SCAN single point with band energies (5 atoms, 392 k-points, bands at 193 k-points): 15 s on 4 vCPUs (AMD EPYC).", "r²SCAN single point with density of states (5 atoms, 216 k-points, 1,728-point k-mesh for the density of states): 17 s on 4 vCPUs (AMD EPYC).", "r²SCAN+SOC single point with density of states (5 atoms, 216 k-points, 1,728-point k-mesh for the density of states): 15 s on 16 vCPUs (AMD EPYC).", "Together these used 28 vCPU-minutes."]}}